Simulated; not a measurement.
{"formula": "SrPd4Zn6", "space_group": "P-6m2", "property": "orbital make-up of the electronic states", "method": {"name": "r²SCAN, with Löwdin's projections of the states", "program": "our DFT code", "known_error": "In our tests on 61 crystals, our DFT code and VASP agreed within 0.05 eV on a centre and 1 point on a share nine times in ten, but another choice of orbitals often changes a share by 10 to 60% of itself, and typically moves a centre by 0.1 eV, or by 0.3 for an early metal's d and 0.7 for a metal's p."}, "notes": ["Our DFT code projects the states on free atoms' orbitals, made orthogonal by Löwdin's method, and our own script averages over energy, so counts and shares are approximate.", "A shell's centre is the mean energy of the middle 80% of its filled states, over all its element's atoms, and its marks are the means around their 10% and 90% points. Its count includes its share of the bonds, so a formally empty shell has one too.", "In our tests against measurement (in arXiv:1505.05245 and arXiv:2007.11150), r²SCAN put the d states of Zn and Cd 1.6 to 3.2 eV too high.", "Energies are from the Fermi level, and states are counted down to −12 eV, or −17 for Zn 3d. A shell may have gaps between its marks, so its centre is a mean and needn't be a level. Weight in a distant band can pull a mark far out, and the centre too.", "Densities of states are of both spins, and are converged to about 5%, except beside narrow peaks and in dips. Those at the Fermi level are averaged over about 0.1 eV, so beside a steep edge they take in its tail.", "The empty d shell of Sr is projected on for the shares, and not for the counts.", "The d shell of Sr is wide enough to take in part of the neighbours' states, so its weight at the Fermi level can be too high."], "caution": "Some of these results are doubtful; see the notes after them.", "structure": {"cell": {"a": 7.234, "c": 4.116}, "sites": [["Sr", "1a", 0, 0, 0], ["Pd", "1c", "1/3", "2/3", 0], ["Pd", "3k", 0.7967, 0.2033, 0.5], ["Zn", "3j", 0.537, 0.463, 0], ["Zn", "3k", 0.2051, 0.7949, 0.5]], "relaxed_in": "r²SCAN", "starting_structure": "a calculated one from the Alexandria database"}, "values": {"filled_shells": {"Pd 4d": {"electrons_per_atom": 9.6, "centre_eV": -3.12, "lower_mark_eV": -4.9, "upper_mark_eV": -2.0}, "Zn 3d": {"electrons_per_atom": 10.0, "centre_eV": -7.32, "lower_mark_eV": -7.7, "upper_mark_eV": -6.9}}, "states_at_the_fermi_level_per_eV_per_atom": 0.42, "mean_states_per_eV_per_atom_in_ranges_from_the_fermi_level": {"−1.5 to 0 eV": 0.36, "−0.3 to 0 eV": 0.39, "0 to 0.3 eV": 0.37, "0 to 1.5 eV": 0.35}, "shares_at_the_fermi_level_percent": {"Pd 4d": 16, "Sr 4d": 15, "Zn 3d": 1, "the rest": 68}, "states_at_the_fermi_level_per_eV_per_atom_of_its_element": {"Sr 4d": 0.68, "Pd 4d": 0.19, "Zn 3d": 0.009}}, "ground_state": {"method": "r²SCAN", "program": "our DFT code", "energy_above_hull_meV_per_atom": 97, "magnetic_order": "none"}, "notes_on_the_results": {"notes": ["Within 1.5 eV of the Fermi level the density of states, per eV and atom and averaged over about 0.1 eV, is highest (0.43) at −1.45 eV. Within 1.5 eV of the Fermi level it is lowest (0.29) at +0.45 eV.", "The rest of the states lies in shells that aren't named, such as most elements' outer s, or in no orbital, as between the atoms. At the Fermi level it is so large that the named shells are a poor description. Most metals' empty p shells aren't projected on, so their neighbours' counts and shares take in part of that weight."]}, "run_times": {"this_property": ["Our DFT code, r²SCAN single point with density of states, 2 runs (11 atoms, 324 k-points, 1,936-point k-mesh for the density of states): 27 to 41 s each on 16 vCPUs.", "Of these, the runs added for the analysis of the shells (methods run: r²SCAN) used 7.2 vCPU-minutes.", "Of these, the runs added for the analysis of the Fermi level (methods run: r²SCAN) used 11 vCPU-minutes.", "A calculation may also rest on runs that weren't added for it."]}}